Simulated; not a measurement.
{"formula": "Y2Ru5SnB2", "space_group": "P4/mbm", "property": "orbital make-up of the electronic states", "method": {"name": "r²SCAN, with Löwdin's projections of the states", "program": "our DFT code", "known_error": "In our tests on 61 crystals, our DFT code and VASP agreed within 0.05 eV on a centre and 1 point on a share nine times in ten, but another choice of orbitals often changes a share by 10 to 60% of itself, and typically moves a centre by 0.1 eV, or by 0.3 for an early metal's d and 0.7 for a metal's p."}, "notes": ["Our DFT code projects the states on free atoms' orbitals, made orthogonal by Löwdin's method, and our own script averages over energy, so counts and shares are approximate.", "A shell's centre is the mean energy of the middle 80% of its filled states, over all its element's atoms, and its marks are the means around their 10% and 90% points. Its count includes its share of the bonds, so a formally empty shell has one too.", "Energies are from the Fermi level, and states are counted down to −12 eV, or −17 for Y 4d, Sn 5s, Sn 5p and B 2p. A shell may have gaps between its marks, so its centre is a mean and needn't be a level. Weight in a distant band can pull a mark far out, and the centre too.", "Densities of states are of both spins, and are converged to about 5%, except beside narrow peaks and in dips. Those at the Fermi level are averaged over about 0.1 eV, so beside a steep edge they take in its tail.", "The rest of the states lies in shells that aren't named, such as most elements' outer s, or in no orbital, as between the atoms. Most metals' empty p shells aren't projected on, so their neighbours' counts and shares take in part of that weight.", "The d shell of Y is wide enough to take in part of the neighbours' states, so its weight in the filled states and at the Fermi level can be too high.", "These states are calculated without spin–orbit coupling, which would split Sn 5p."], "values": {"filled_shells": {"Y 4d": {"electrons_per_atom": 2.0, "centre_eV": -2.44, "lower_mark_eV": -5.9, "upper_mark_eV": -0.6}, "Ru 4d": {"electrons_per_atom": 7.4, "centre_eV": -2.11, "lower_mark_eV": -4.6, "upper_mark_eV": -0.5}, "Sn 5s": {"electrons_per_atom": 1.2, "centre_eV": -8.2, "lower_mark_eV": -9.9, "upper_mark_eV": -4.7}, "Sn 5p": {"electrons_per_atom": 2.7, "centre_eV": -3.42, "lower_mark_eV": -6.2, "upper_mark_eV": -1.1}, "B 2p": {"electrons_per_atom": 2.4, "centre_eV": -3.56, "lower_mark_eV": -5.2, "upper_mark_eV": -1.0}}, "states_at_the_fermi_level_per_eV_per_atom": 0.76, "mean_states_per_eV_per_atom_in_ranges_from_the_fermi_level": {"−1.5 to 0 eV": 1.23, "−0.3 to 0 eV": 0.86, "0 to 0.3 eV": 0.52, "0 to 1.5 eV": 0.3}, "shares_at_the_fermi_level_percent": {"Ru 4d": 78, "Y 4d": 8, "B 2p": 5, "Sn 5p": 2, "the rest": 7}, "states_at_the_fermi_level_per_eV_per_atom_of_its_element": {"Y 4d": 0.29, "Ru 4d": 1.19, "Sn 5s": 0.011, "Sn 5p": 0.18, "B 2p": 0.18}}, "structure": {"cell": {"a": 9.682, "c": 3.126}, "sites": [["Y", "4g", 0.1762, 0.6762, 0], ["Ru", "2c", 0, 0.5, 0.5], ["Ru", "8j", 0.07, 0.2239, 0.5], ["Sn", "2a", 0, 0, 0], ["B", "4g", 0.3795, 0.8795, 0]], "relaxed_in": "r²SCAN", "starting_structure": "a calculated one from the Alexandria database"}, "ground_state": {"method": "r²SCAN", "program": "our DFT code", "energy_above_hull_meV_per_atom": 4, "magnetic_order": "none"}, "notes_on_the_results": {"notes": ["Within 1.5 eV of the Fermi level the density of states, per eV and atom and averaged over about 0.1 eV, is highest (1.48) at −0.85 eV. It stays above half of that from −1.78 to +0.03 eV, which reaches beyond those 1.5 eV. Within 1.5 eV of the Fermi level it is lowest (0.083) at +1.25 eV."]}, "run_times": {"this_property": ["Our DFT code, r²SCAN single point with density of states (20 atoms, 176 k-points, 1,029-point k-mesh for the density of states): 1.7 min on 16 vCPUs (Intel Xeon)."]}}